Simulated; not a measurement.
{"formula": "Na4Hf2Ge3O12", "space_group": "R-3c", "property": "lattice thermal conductivity", "of": {"temperature_K": 300}, "method": {"name": "the phonons' Boltzmann equation with three-phonon, four-phonon and isotope scattering, and wave-like tunnelling between branches, on forces from r²SCAN", "program": "The DFT code, phono3py 4.13 and FourPhonon 1.3, with our own scripts for the force constants", "known_error": "In our tests near 300 K, some in PBEsol, crystals that were too anharmonic for this method or had imaginary modes came out at 0.3 to 4 times the measured value."}, "notes": ["An element's sites are numbered in the order in which the structure lists them.", "Wavevectors q are in the reciprocal axes of the conventional cell.", "The values leave out spin–orbit coupling.", "The remaining notes are on the crystal's structure and ground state.", "The gap in r²SCAN is typically 20 to 30% too narrow, by our tests."], "caution": "Some of these results are doubtful; see the notes after them.", "structure": {"cell": {"a": 9.455, "c": 22.271}, "sites": [["Na", "6b", 0, 0, 0], ["Na", "18e", 0.3788, 0, 0.25], ["Hf", "12c", 0, 0, 0.1435], ["Ge", "18e", 0.7054, 0, 0.25], ["O", "36f", 0.019, 0.1784, 0.4188], ["O", "36f", 0.0162, 0.1965, 0.6863]], "relaxed_in": "r²SCAN", "starting_structure": "a measured one from the Crystallography Open Database"}, "values": {"conductivity_W_per_m_K": null}, "ground_state": {"method": "r²SCAN", "program": "dft", "energy_above_hull_meV_per_atom": 9, "magnetic_order": "none"}, "notes_on_the_results": {"notes": ["The conductivity isn't settled, since at 300 K the calculated widths of its phonons are on average 22.1% of their frequencies, counting none as over 100%, and we trust this perturbation theory only up to 8%. Without four-phonon scattering, whose calculated rates are unsure once they are so high, the mean width would be 10.7%. The fitted force constants give no imaginary phonon.", "The solution itself came to 0.84 W/(m K), as a mean over directions. That and the figures below may be far off, and count as no values. In our tests, crystals that were too anharmonic mostly came out at 0.4 to 0.9 times their measured conductivities, but CuI at 4 times. The force constants were fitted to the forces in 34 randomly displaced supercells, with Born charges found by perturbation theory with r²SCAN.", "By direction, the solution came to 0.83 W/(m K) in the plane of a and b, and 0.85 along c.", "The heat capacity is 2.37 MJ/(m³ K). In displacements as large as classical thermal motion's, the cubic forces are 15% of the harmonic ones. The strongest bonds set that figure, which says little of a loosely held atom. Over all the modes, most of which carry little heat, the phonons' widths are on average 22.1% of their frequencies, and would be 10.7% without four-phonon scattering. Four-phonon collisions make 29% of the scattering of those that carry the heat.", "Half of the heat is carried by phonons below 107 cm⁻¹, and nine tenths below 456, in a spectrum that reaches 957 and whose widest gap runs from 501 to 732. Half is carried by free paths of over 0.48 nm, in modes that hold 3.1% of the heat capacity. Half is carried by phonons that are faster than 1.7 km/s, and half by those that live longer than 0.33 ps. These medians follow whichever modes still carry the heat, so more scattering can raise them.", "By frequency, in steps of 50 cm⁻¹ from zero, the shares of the heat are 29, 19, 8, 6, 5, 5, 5, 6, 5 and 10%, with 4% above 500. By branch, counted from the lowest at each wavevector, the first 6 carry 15, 13, 1, 1, 2 and 4%, and the other 120 together 64%.", "These are the 8 modes with the largest shares of the heat on this mesh of 225 wavevectors, each with its number of equivalent wavevectors, its frequency, speed and lifetime, and their joint share: branch 2 at q = (1/5, 0, 0), ×6, 28 cm⁻¹, 3.3 km/s, 2.2 ps, 5.7%; branch 1 at q = (1/5, 0, 0), ×6, 26 cm⁻¹, 3.0 km/s, 2.4 ps, 5.2%; branch 1 at q = (0, 1/5, 1/3), ×6, 28 cm⁻¹, 2.8 km/s, 2.8 ps, 4.1%; branch 2 at q = (0, 1/5, 1/3), ×6, 30 cm⁻¹, 3.0 km/s, 1.6 ps, 2.6%; branch 1 at q = (1/5, 0, 1/3), ×6, 30 cm⁻¹, 3.0 km/s, 1.2 ps, 2.0%; branch 1 at q = (0, 0, 1/3), ×2, 17 cm⁻¹, 3.3 km/s, 3.7 ps, 1.8%; branch 2 at q = (0, 0, 1/3), ×2, 17 cm⁻¹, 3.3 km/s, 3.7 ps, 1.8%; branch 99 at q = (0, 1/5, 1/3), ×6, 456 cm⁻¹, 7.2 km/s, 0.36 ps, 1.6%. The modes nearest Γ also stand for the longer waves that the mesh misses, so their shares, and those of the lowest frequencies, depend on the mesh. The four-phonon rates are sampled at random, so the lifetime and share of a mode that is scattered mostly that way can be far off.", "It would be 19% higher without four-phonon scattering, the same with one isotope of each element, and the same by relaxation times. Tunnelling between modes gives 80% of it, or 0.67 W/(m K), which is left out of the shares of the heat above. Our own correction for the longest sound waves, which phono3py's mesh samples poorly, gives 2% of the conductivity. In grains of 100 nm, whose walls scatter every phonon, it is 0.83 W/(m K), or 99% as much. That includes 0.67 W/(m K) of tunnelling, which was calculated again with the walls' scattering added to the modes' widths. Of the heat in those grains, tunnelling aside, half is carried below 113 cm⁻¹ and nine tenths below 456, and the lowest three branches carry 27%. With tunnelling, the conductivity within such a grain is 0.82 W/(m K) along a, 0.82 along b and 0.84 along c. Tunnelling isn't calculated again for the mean values without four-phonon scattering and with one isotope of each element, but is held at 0.67 W/(m K).", "By the fitted force constants, the lowest optical mode at Γ is 22 cm⁻¹, moving the atoms mostly perpendicular to c, with 93% of its kinetic energy on O (58% on O1 and 35% on O2); and the lowest mode of the waves that double the cell, at q = (0, 1/2, 1), is 43 cm⁻¹, with 62% of its kinetic energy on O (52% on O2 and 10% on O1), 16% on Na (13% on Na2) and 13% on Hf. Under 40 cm⁻¹ the fit can be off by tens of cm⁻¹, and can hide a weak instability. A mode can be low because its atoms are heavy, so these shares needn't show which atom is held most loosely.", "At 300 K its phonons are strongly damped. Heat then also shifts their frequencies, which is left out, and can change the value by a third or more. The widths and the four-phonon share may be too high, and the conductivity too low, since the crystal has stiff bonds, with phonons up to 957 cm⁻¹, and where such bonds swing, as in a molecular ion, this method can overstate four-phonon scattering.", "In its harmonic spectrum, by frozen waves, a mode at Γ or on the zone's boundary is too soft, beside the calculation's noise, to be sure of its frequency or that it's real."]}, "run_times": {"this_property": ["Drawing of randomly displaced supercells: 5 s on 4 vCPUs (AMD EPYC).", "r²SCAN single point, 38 runs: from 8 s (126 atoms, 2 k-points) to 81 s (210 atoms, 4 k-points) on 16 vCPUs, summing to 27 min.", "r²SCAN DFPT permittivity and Born charges with their ground state (42 atoms, 16 k-points, further k-points of its own for the field's response): 22 s on 16 vCPUs (AMD EPYC).", "phono3py and FourPhonon, phonon Boltzmann transport with three-phonon scattering and randomly sampled four-phonon processes, after a fit of force constants to given forces (42 atoms, 225 three-phonon q-points): 8.6 min on 16 vCPUs (AMD EPYC).", "Together these used 9.6 vCPU-hours."]}}